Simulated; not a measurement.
{"formula": "Sr5Te4Se", "space_group": "I4/mmm", "property": "refractive index and optical absorption", "method": {"name": "r²SCAN+rVV10 by independent particles, moved to HSE06's gap, without excitons, local fields, phonons or spin–orbit coupling", "program": "dft", "known_error": "In our tests on 54 crystals with direct gaps over 1.2 eV, it missed the refractive index measured below the gap by 3% on average, while Abbe numbers were about a quarter too high, and absorption near the edge was often only half the measured."}, "notes": ["If p, d or f levels of Te form a band edge, spin–orbit coupling mixes them, which can brighten a weak or forbidden transition, though not one that parity forbids, and can shrink the spread between polarisations.", "The onsets share the error of HSE06's gap. In our tests on 150 semiconductors to which it gave 1 to 4 eV, HSE06 missed the measured gap by 0.3 eV on average, and was up to about 1 eV too narrow in ionic ones.", "Coordinates of k are in the reciprocal axes of the conventional cell.", "The remaining notes are on the crystal's structure and ground state.", "The gap in r²SCAN+rVV10 is typically 20 to 30% too narrow, by our tests.", "With spin–orbit coupling a gap in r²SCAN+rVV10 is usually too narrow, so it needn't be nearer the real one than the gap without."], "caution": "Some of these results are doubtful; see the notes after them.", "values": {"refractive_index_at_long_wavelengths": 2.3, "electronic_permittivity": 5.31, "refractive_index_at_589_nm": 2.46, "birefringence_at_long_wavelengths": 0.003, "birefringence_at_589_nm": 0.006, "abbe_number": null, "onset_of_direct_absorption_at_1_per_μm_eV": 3.1, "onset_above_band_gap_eV": 0.63, "onset_of_direct_absorption_at_10_per_μm_eV": 3.39, "direct_absorption_at_589_nm_per_μm": 0, "efficiency_of_an_ideal_solar_cell_0.5_μm_thick_by_direct_absorption_percent": 3.0}, "structure": {"cell": {"a": 4.664, "c": 32.897}, "sites": [["Sr", "2a", 0, 0, 0], ["Sr", "4e", 0, 0, 0.2], ["Sr", "4e", 0, 0, 0.4043], ["Te", "4e", 0, 0, 0.099], ["Te", "4e", 0, 0, 0.3016], ["Se", "2b", 0, 0, 0.5]], "relaxed_in": "r²SCAN+rVV10", "starting_structure": "a calculated one from the Alexandria database"}, "ground_state": {"method": "r²SCAN+rVV10", "program": "dft", "energy_above_hull_meV_per_atom": 19, "magnetic_order": "none"}, "notes_on_the_results": {"notes": ["Every transition is moved up by 0.38 eV, which makes the least direct gap 2.52 eV, as in HSE06. The band gap in HSE06 is 2.47 eV, and without phonons nothing is absorbed between the two.", "The transition across r²SCAN+rVV10's least direct gap, at a point near k = (0, 0, 0.67), is forbidden or nearly so: its Kane energy 2|p|²/m is under 0.01 eV. The first transition at that point whose mean Kane energy is 1 eV or more lies 0.53 eV higher.", "Direct absorption that is under 1 per μm, but can still matter in a thick piece, begins at the least direct gap of 2.52 eV.", "Some polarisation reaches 1 per μm at 3.07 eV, and at 3.25 eV all of them do, a spread of 0.18 eV. By axis, it is first reached at 3.07 eV across c and 3.25 eV along c.", "Up to 10 eV, the mean ε₂, smoothed, has a peak of 8.7 at 6.0 eV.", "The mean index rises by 0.1444 from 656 to 486 nm, for an Abbe number of 10.1, which doesn't count, since the crystal absorbs at or near those wavelengths.", "Sunlight (AM1.5G) offers 6.6 mA/cm² above the band gap of 2.47 eV, of which a film 500 nm thick on a mirror, with no reflection at its front, absorbs 1.5 by direct transitions. With only the radiative loss of a perfect absorber with that gap, a film's efficiency would be 3.0%.", "Spin–orbit coupling, which is left out, narrows the least direct gap by 0.29 eV, and may move the onsets by as much. A solar cell's efficiency could be far from this one."]}, "run_times": {"this_property": ["HSE06 single point with band energies (10 atoms, 25 k-points, bands at 4 k-points): 19 s on 16 vCPUs (AMD EPYC).", "r²SCAN+rVV10 single point with independent-particle optics, 2 runs (10 atoms, 49 k-points): 25 s (1 k-point for the optics, 46 empty bands) and 4.0 min (86 empty bands) on 4 vCPUs (AMD EPYC).", "Together these used 23 vCPU-minutes."]}}